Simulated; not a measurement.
{"step": "Ru(tmm)(CO)* → Ru(CO)* + tmm*", "abbreviations": {"tmm": "trimethylenemethane, C4H6"}, "face": "Ru(0001)", "about": "Part of a network of reactions for the thermal atomic layer deposition of Ru on itself. The slab was cut from the crystal at rev-vdW-DF2's lattice (a = 2.711, c = 4.276 Å), and is 6.4 Å thick, with its lowest 50% of atoms held. In rev-vdW-DF2's tests of this slab with Cl, CO and an adatom, a finer k-mesh than the energies' moved an energy of adsorption by up to 0.01 eV (0.5%), a wider cell (where the site was the same) by 0.01 eV (0.6%), and more held layers by 0.07 eV (3.3%), where the percentages are of those energies' mean size.", "method": "Plane-wave PAW DFT in our DFT code. rev-vdW-DF2 made the structures and vibrations, from starts that learned potentials proposed, and r²SCAN+rVV10, optB88-vdW and RPBE are single points on those structures. optB88-vdW is close kin to rev-vdW-DF2, so their agreement shows little, and RPBE has no dispersion, so it binds large fragments too weakly. A star marks what is adsorbed. Each fragment is alone in its cell on a clean face, where a film that grows is crowded and rough. Energies are electronic, with no zero-point energy unless they say so. The slab is Ru64, with its lowest 32 atoms held, in a cell of 1.02 nm² by 25 Å, with a dipole correction. Its k-mesh is 2×2 shifted for structures and 3×3 shifted for energies, which are extrapolated from a Gaussian smearing of 0.2 eV. Each energy had a search for lower electronic states. rev-vdW-DF2's also tested for a magnet, and the other methods have spin only where it found one. Wavenumbers are with the slab held still, so by the reduced mass the stretch of a bond to one of its atoms is too low, by up to about half where that atom is much the lighter. Reactants and products are each at their lowest found, and apart, from runs that aren't among those timed here. Atoms count as bonded within 1.22 times the sum of their covalent radii plus 0.1 Å, and hollows of different stacking aren't told apart.", "search": "The learned potential PET-MAD began 32 scans, and refined the lowest, which it also tried at 24 other places. DFT tried 3 of the lowest paths, and a lower one may exist. Moves between sites and conformers are taken to be faster than the step. One calculator jumped between all these structures, which is the likely cause of any warning on its trajectory's energy.", "known_errors": ["Against 15 barriers of small molecules on Ru, Rh, Ir and NiAl, derived from measurements (three are those of functionals that match molecular beams, one of them RPBE), the mean absolute error was 0.41 eV (46% of the mean size) in rev-vdW-DF2, 0.50 (55%) in r²SCAN+rVV10, 0.35 (39%) in optB88-vdW and 0.16 (18%) in RPBE. On average rev-vdW-DF2 put the 7 from the gas 0.56 eV (77%) too low, the 5 splittings on the surface 0.29 eV (31%) too low and the 3 recombinations 0.28 eV (22%) too high. In rev-vdW-DF2, 29 differences between them of over 0.2 eV (0.87 on average) were 58% off, and 86% had the right sign. So rev-vdW-DF2 missed our pass mark (0.2 eV and 25%, with differences under 50% off and 85% right in sign). RPBE met it. Trends between faces are barely tested. No measured case had a halogen, a precursor or a large ligand, or was on Mo or a silicide.", "In all 26 whole reactions that were checked against tabulated enthalpies (of metal halides, carbonyls and RuO₄), all four methods put the way from the gaseous precursor to the film too far uphill, by a mean 1.6 to 1.9 eV a molecule (47% to 57% of the mean size). Their spread doesn't show this error, and how it's shared among the steps is unknown.", "A random 162 steps were searched again on PET-MAD alone, about three times as hard and from another seed. In rev-vdW-DF2 its top was over 0.1 eV lower (about 14% of a typical barrier) in 24, and that much higher in 11. Only 10 of the lower ones were converged saddles that lead to the products, and those were at most 0.5 eV lower.", "As a test of the program alone, VASP made r²SCAN+rVV10 single points on the same structures for 1099 steps of smaller fragments without spin. Its barriers differed from our DFT code's by a mean 0.004 eV (0.6% of their mean size), and by at most 0.03."], "outcome": "The top is a saddle that was converged on DFT's forces, with a negative curvature along its mode. DFT relaxations from its two sides gave the structures before and after it. Those could stop at 0.05 eV/Å, so either may be a shelf and no true minimum.", "top_above_the_reactants_eV": {"rev-vdW-DF2": 0.73, "r²SCAN+rVV10": 0.81, "optB88-vdW": 0.64, "RPBE": 0.83, "range": "0.19 eV, 25% of their mean size (0.17 eV without RPBE)"}, "reaction_energy_eV": {"rev-vdW-DF2": 0.1, "r²SCAN+rVV10": 0.16, "optB88-vdW": -0.03, "RPBE": -0.07, "range": "0.23 eV, of values near zero (0.19 eV without RPBE)", "signs": "differ, but only by RPBE's"}, "rates": {"about": "By transition-state theory, at kT/h over the highest in free energy of the top and the two sides, with no tunnelling, diffusion or count of equivalent paths. Where two fragments meet, a constant is per site, and is to be multiplied by both coverages. The adsorbate's atoms vibrate harmonically on a rigid slab, with imaginary modes and those under 50 cm⁻¹ raised to that, which understates the entropy of what is loosely bound.", "°C": [200, 300, 400], "forward": {"rev-vdW-DF2_zero_point_change_to_the_top_eV": 0.04, "rev-vdW-DF2_prefactor_over_the_top_at_300_°C_per_s": "2.4e+12", "log10_rate_constant_per_s": {"rev-vdW-DF2": [4.2, 5.6, 6.7], "r²SCAN+rVV10": [3.3, 4.9, 6.0], "optB88-vdW": [5.1, 6.4, 7.3], "RPBE": [3.1, 4.7, 5.9], "range": [2.0, 1.7, 1.4], "range_without_RPBE": [1.8, 1.5, 1.3]}}, "backward": {"rev-vdW-DF2_zero_point_change_to_the_top_eV": -0.06, "rev-vdW-DF2_prefactor_over_the_top_at_300_°C_per_s": "1.7e+12", "log10_rate_constant_per_s": {"rev-vdW-DF2": [6.2, 7.3, 8.0], "r²SCAN+rVV10": [6.0, 7.1, 7.9], "optB88-vdW": [5.7, 6.9, 7.7], "RPBE": [3.2, 4.8, 5.9], "range": [3.0, 2.5, 2.1], "range_without_RPBE": [0.5, 0.4, 0.3]}}}, "in_rev-vdW-DF2": {"apart": {"Ru(tmm)(CO)*": "Ru to 3 Ru; C to 3 Ru (×2); C to 1 Ru (×2)", "Ru(CO)*": "Ru to 3 Ru; C to 1 Ru", "tmm*": "C to 1 Ru (×3)"}, "along_the_path": {"before": {"eV_against_the_top_on_the_structures_mesh": -0.35, "parting_Ru1–C2_Å": 2.39, "bonded": "Ru to 4 Ru; C to 1 Ru (×3); C to 3 Ru; O to 1 Ru"}, "top": {"eV_against_the_top_on_the_structures_mesh": 0.0, "parting_Ru1–C2_Å": 3.08, "bonded": "Ru to 3 Ru; C to 1 Ru (×3); C to 3 Ru; O to 1 Ru"}, "after": {"eV_against_the_top_on_the_structures_mesh": -0.12, "parting_Ru1–C2_Å": 3.69, "bonded": "Ru to 3 Ru; C to 1 Ru (×3); C to 2 Ru; O to 1 Ru"}}, "at_the_top": {"bonds_to_the_slab_Å": {"Ru1–Ru(s)": [2.39, 2.66, 2.7], "C2–Ru(s)": [2.16], "C6–Ru(s)": [2.17], "C9–Ru(s)": [2.17], "C12–Ru(s)": [2.17, 2.18, 2.29], "O13–Ru(s)": [2.24]}, "own_bonds_Å": {"C2–C5": 1.46, "C5–C6": 1.45, "C5–C9": 1.45, "Ru1–C12": 1.93, "C12–O13": 1.25}, "bader_charge_e": -0.92, "bader_charges_e": {"Ru1": 0.2, "C2": -0.15, "C5": -0.05, "C6": -0.16, "C9": -0.16, "C12": 0.38, "O13": -1.07}, "work_function_eV": {"clean": 5.3, "with_it": 4.57}, "d_band_centre_of_the_bonded_atoms_when_clean_eV": -1.46, "largest_move_of_a_slab_atom_Å": 0.09, "wavenumbers_cm-1": "68i 95 100 108 113 143 175 239 264 329 353 388 398 424 427 502 591 615 671 701 837 871 880 946 964 995 1001 1269 1285 1372 1396 1413 1426 2676 2965 2988 3016 3039 3069", "structure_Å": "Ru1 0.00 0.00 2.07; C2 0.18 3.08 2.20; H3 0.10 2.06 2.67; H4 1.04 3.60 2.63; C5 -1.07 3.81 2.18; C6 -1.05 5.26 2.19; H7 -1.95 5.75 2.55; H8 -0.13 5.71 2.58; C9 -2.34 3.10 2.19; H10 -2.30 2.08 2.61; H11 -3.19 3.67 2.57; C12 1.63 -0.91 1.59; O13 2.60 -1.45 2.19; Ru(s) 0.32 -1.74 0.08; Ru(s) -1.03 0.61 0.00; Ru(s) 1.70 0.66 0.08; Ru(s) 0.36 2.99 0.04; Ru(s) -1.01 5.35 0.02; Ru(s) -2.39 2.98 0.03; Ru(s) 3.09 -1.72 0.02"}}, "run_times": ["a search for a fragment's poses with the learned potential PET-MAD (77 atoms): 253 s on 16 vCPUs (AMD EPYC).", "a search for a step's saddles with the learned potential PET-MAD (77 atoms): 1,540 s on 16 vCPUs (AMD EPYC).", "rev-vdW-DF2 search for a saddle and its ends in our DFT code, with the learned potential PET-MAD choosing the steps (77 atoms): 630 s on 16 vCPUs (AMD EPYC).", "rev-vdW-DF2 relaxation of a slab in our DFT code (64 atoms): 29 s on 16 vCPUs (AMD EPYC).", "rev-vdW-DF2 single point on a slab in our DFT code, with a search for lower electronic states, 3 runs (64 to 77 atoms): 18 to 319 s each on 16 vCPUs (AMD EPYC).", "r²SCAN+rVV10 single point on a slab in our DFT code, with a search for lower electronic states, 2 runs (64 to 77 atoms): 115 to 133 s each on 16 vCPUs (AMD EPYC).", "optB88-vdW single point on a slab in our DFT code, with a search for lower electronic states, 2 runs (64 to 77 atoms): 35 to 41 s each on 16 vCPUs (AMD EPYC).", "RPBE single point on a slab in our DFT code, with a search for lower electronic states, 2 runs (64 to 77 atoms): 31 to 76 s each on 16 vCPUs (AMD EPYC, Intel Xeon).", "rev-vdW-DF2 force constants of an adsorbate by finite differences in our DFT code, 3 runs (77 atoms): 328 to 359 s each on 16 vCPUs (AMD EPYC)."]}